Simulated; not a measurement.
{"formula": "Fr4BeBi2", "space_group": "R-3m", "property": "spin–orbit splittings at the band edges", "method": {"name": "r²SCAN with spin–orbit coupling", "program": "dft", "known_error": "In our tests on 11 semiconductors with no atom heavier than tellurium, r²SCAN's split-off energies were typically 5% under the measured ones (in Carrier and Wei, arXiv:cond-mat/0403409), while its gaps are usually too narrow, and its spin splittings have had only one test against measurement (Sakano et al., arXiv:1205.3005)."}, "notes": ["The bands, and so the gap, were made self-consistent with spin–orbit coupling, with no atom moved.", "The crystal has an inversion, which with time reversal keeps every level twofold, so no band's spins are split.", "Coordinates of k are in the reciprocal axes of the conventional cell.", "The remaining notes are on the crystal's structure and ground state.", "Nearly all the compounds of Fr from which the hull is built are copies of like elements' compounds, so a missing competing phase is likelier than usual.", "The ground state's two gaps alone don't show whether spin–orbit coupling has inverted the bands.", "Without spin–orbit coupling, the gap in r²SCAN+rVV10 of a compound of Pb, Bi or Po can be far wider than the real one, as it is in PbTe and Bi₂Te₃.", "With spin–orbit coupling a gap in r²SCAN+rVV10 is usually too narrow, unless the bands are inverted, so it needn't be nearer the real one than the gap without."], "caution": "Some of these results are doubtful; see the notes after them.", "structure": {"cell": {"a": 6.574, "c": 29.988}, "sites": [["Fr", "6c", 0, 0, 0.2085], ["Fr", "6c", 0, 0, 0.3641], ["Be", "3a", 0, 0, 0], ["Bi", "6c", 0, 0, 0.0782]], "relaxed_in": "r²SCAN+rVV10", "starting_structure": "a guess, made by putting other elements into a structure that a learned potential had relaxed, and scaling its cell"}, "values": {"r²SCAN_gap_without_the_coupling_eV": 0.63, "r²SCAN_gap_with_the_coupling_eV": 0.43, "valence_top_at": "near k = (0, 0.18, 0.01)", "conduction_bottom_at": "Γ", "valence_spin_splitting_meV": 0, "valence_spin_splitting_coefficient_α_eV_Å": 0, "conduction_spin_splitting_meV": 0, "conduction_spin_splitting_coefficient_α_eV_Å": 0}, "ground_state": {"method": "r²SCAN+rVV10", "program": "dft", "energy_above_hull_meV_per_atom": 37, "magnetic_order": "none"}, "notes_on_the_results": {"notes": ["In so narrow a gap the coupling may have inverted the bands, which this calculation doesn't check.", "Without the coupling, the valence edge at the zone-boundary point k = (0.5, 0, 0.5) has three levels within 585 meV. With it, the second pair of levels there lies 486 meV lower than the first, and the third 871 meV lower. The closest fit to one threefold level has a split-off energy of 488 meV. That doesn't count as a value, since levels so far apart may be unrelated, and fit by chance.", "Without the coupling, the conduction edge isn't a threefold level that lies clear of the other bands, so it gets no split-off energy."]}, "run_times": {"this_property": ["r²SCAN single point, 2 runs (7 atoms): 14 s (36 k-points) and 24 s (108 k-points) on 4 vCPUs (Intel Xeon).", "r²SCAN single point with band energies, 3 runs (7 atoms, 108 k-points): from 22 s (bands at 11 k-points) to 44 s (bands at 51 k-points) on 4 vCPUs (Intel Xeon), summing to 90 s.", "r²SCAN+SOC single point with band energies (7 atoms, 49 k-points, with a search for the band edges over many further k-points): 3.5 min on 16 vCPUs (Intel Xeon).", "Together these used 64 vCPU-minutes."]}}